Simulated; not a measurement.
{"formula": "BiTiNbO6", "space_group": "P1", "property": "Bader charges", "method": {"name": "r²SCAN, with Bader's analysis of the density", "program": "our DFT code", "known_error": "In our tests on over 100 crystals, our DFT code's and VASP's mean charges of an element differed by 0.01 e in the median, and by about 0.3 e at most, in perchlorates, where our DFT code's match a calculation with all the electrons."}, "notes": ["Sites are numbered by element in the order of the structure's list, and are given only where an element's atoms differ by 0.05 e or more.", "A Bader charge is not an oxidation state: in a salt it's usually smaller, and in an alloy it also counts how the atoms share the space.", "Our own script averages the atoms' charges, and gives any maximum of the density on a bond between two like atoms of a non-metal or metalloid to those atoms.", "The values leave out spin–orbit coupling.", "The remaining notes are on the crystal's structure and ground state.", "With spin–orbit coupling a gap in r²SCAN is usually too narrow, so it needn't be nearer the real one than the gap without."], "structure": {"cell": {"a": 5.286, "b": 6.944, "c": 7.569, "alpha": 67.96, "beta": 69.97, "gamma": 81.75}, "sites": [["Bi", "1a", 0, 0, 0], ["Bi", "1a", 0.4645, 0.9902, 0.5027], ["Ti", "1a", 0.0103, 0.3565, 0.2367], ["Ti", "1a", 0.5243, 0.3655, 0.7208], ["Nb", "1a", 0.4336, 0.5996, 0.2819], ["Nb", "1a", 0.9295, 0.5887, 0.7968], ["O", "1a", 0.0111, 0.849, 0.7804], ["O", "1a", 0.1565, 0.6586, 0.1667], ["O", "1a", 0.1975, 0.3765, 0.9472], ["O", "1a", 0.2458, 0.5778, 0.5661], ["O", "1a", 0.2853, 0.2934, 0.3489], ["O", "1a", 0.4188, 0.1124, 0.739], ["O", "1a", 0.5664, 0.8641, 0.188], ["O", "1a", 0.6477, 0.6586, 0.6898], ["O", "1a", 0.7082, 0.4281, 0.4384], ["O", "1a", 0.7355, 0.5167, 0.0835], ["O", "1a", 0.7966, 0.2865, 0.8293], ["O", "1a", 0.8782, 0.0978, 0.3176]], "relaxed_in": "r²SCAN", "starting_structure": "a calculated one from the Materials Project"}, "values": {"mean_charges_e": {"Bi": 2.08, "Ti": 2.33, "Nb": 2.85, "O": -1.21}, "charges_of_unlike_sites_e": {"O1": -1.18, "O2": -1.2, "O3": -1.27, "O4": -1.26, "O5": -1.22, "O6": -1.2, "O7": -1.17, "O8": -1.18, "O9": -1.23, "O10": -1.23, "O11": -1.2, "O12": -1.19}, "mean_basin_volumes_Å3": {"Bi": 17.9, "Ti": 7.1, "Nb": 9.3, "O": 14.4}}, "ground_state": {"method": "r²SCAN", "program": "our DFT code", "energy_above_hull_meV_per_atom": 10, "magnetic_order": "none"}, "notes_on_the_results": {"notes": ["The remaining notes are on the crystal's structure and ground state.", "Without spin–orbit coupling, a wide gap in r²SCAN of an oxide of Bi is typically within about 10% of the measured edge of absorption."]}, "run_times": {"this_property": ["Our DFT code, r²SCAN single point with Bader charges (18 atoms, 175 k-points): 23 s on 16 vCPUs (AMD EPYC)."]}}